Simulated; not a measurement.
{"formula": "PdIrF6", "space_group": "R-3", "property": "electronic permittivity and Born charges", "method": {"name": "HSE06 perturbation theory, with the ions held, on the structure from r²SCAN, in its magnetic order and averaged over that order's domains", "program": "dft", "known_error": "In our tests of HSE06 on 15 magnetic insulators, beside four in which it gave no value or didn't finish, the electronic permittivity was typically 6% from the measured one, and no crystal's mean error was much over 10%, except in two compounds of Eu, whose values were 20 and 51% too high, but no tested crystal had a moment on a 4d or 5d metal."}, "notes": ["The indices and the reflectance, at normal incidence, hold well below the gap and above the vibrations, and the polarisability is by Clausius and Mossotti's relation. A single permittivity is a mean over directions, and the single index and the reflectance follow from the mean electronic permittivity. The principal indices are listed lowest first, and the birefringence is their spread.", "Tensors have x along a and y in the plane of a and b, and a Born tensor is that of the atom at its site's listed position, with a row for each direction of the field.", "The structure's stability wasn't tested in HSE06.", "The remaining notes are on the crystal's structure and ground state.", "The ground state's two gaps alone don't show whether spin–orbit coupling has inverted the bands.", "The magnetic orders were compared without spin–orbit coupling, which is strong on Ir, and can change which is lowest.", "r²SCAN can choose the wrong magnetic order, or give one to a crystal that really has none."], "caution": "Some of these results are doubtful; see the notes after them.", "values": {"electronic_permittivity": 3.33, "refractive_index": 1.83, "principal_refractive_indices": [1.8, 1.8, 1.876], "birefringence": 0.077, "reflectance_below_the_gap": 0.085, "electronic_polarisability_Å3_per_formula_unit": 11.0, "electronic_permittivity_tensor": [[3.24, 0, 0], [0, 3.24, 0], [0, 0, 3.52]], "born_charges_e": [{"site": "Pd", "mean": 2.71, "tensor": [[2.58, -0.35, 0], [0.35, 2.58, 0], [0, 0, 2.99]]}, {"site": "Ir", "mean": 3.74, "tensor": [[3.6, 0.71, 0], [-0.71, 3.6, 0], [0, 0, 4.03]]}, {"site": "F", "mean": -1.08, "tensor": [[-1.51, 0.24, -0.89], [0.36, -0.55, 0.34], [-0.91, 0.24, -1.17]]}]}, "structure": {"cell": {"a": 5.049, "c": 14.316}, "sites": [["Pd", "3a", 0, 0, 0], ["Ir", "3b", 0, 0, 0.5], ["F", "18f", -0.0168, 0.3441, 0.9128]], "relaxed_in": "r²SCAN", "starting_structure": "a calculated one from the Open Quantum Materials Database"}, "ground_state": {"method": "r²SCAN", "program": "dft", "energy_above_hull_meV_per_atom": 0, "magnetic_order": "antiferromagnetic", "kind_of_order_is_decided_in_this_method": false}, "notes_on_the_results": {"notes": ["Where the gap without exact exchange is narrow or closed, as it is here, HSE06's electronic permittivity can be far off.", "Spin–orbit coupling may invert the bands, and these values, which leave it out, could then be far off.", "The remaining notes are on the crystal's structure and ground state.", "The magnetic order is undecided, since a last start reached a state below the one that is given, and no other orders were tried there.", "Relaxed from the opposed order's symmetrised structure, with the net moment held at 3 μB in the primitive cell, the crystal reaches a state with parallel spins that lies 5.0 meV per Pd or Ir atom below the state that is given, with a gap of about 0.5 eV.", "In its magnetic order, a distortion strains the crystal by up to 0.7% and shifts atoms by up to 0.02 Å, which is averaged out in the structure that is given.", "Without a U, the gap in r²SCAN of a compound with moments on an open d shell can be several times too narrow."]}, "run_times": {"this_property": ["HSE06 single point (16 atoms, 36 k-points, spin-polarised): 45 s on 16 vCPUs (AMD EPYC).", "HSE06 DFPT permittivity and Born charges with their ground state (16 atoms, 36 k-points, further k-points of its own for the field's response, spin-polarised): 4.5 min on 32 vCPUs (AMD EPYC).", "Together these used 2.6 vCPU-hours."]}}